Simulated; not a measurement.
{"formula": "Ca6Bi2AsP", "space_group": "P2_1/c", "property": "point defect", "of": {"defect": "O on Bi's site"}, "method": {"name": "HSE06 supercell at one k-point, with the atoms held where r²SCAN+rVV10 left them after a search in PBEsol, and corrected for its size", "program": "VASP 6.6.1, with our DFT code for the band gap and the permittivities, and pydefect 0.10.1 for the correction"}, "notes": ["Charges from +1 to −1 were calculated, in a supercell of 60 atoms whose images lie 10.9 Å apart. There, at one mean-value k-point, away from Γ, VASP relaxed 13 defect structures with PBEsol, and then, with r²SCAN+rVV10, the best at each charge that the defect held. A relaxation stops, often at its first step in the second functional, once it is predicted to gain under 4 meV more in the first or 8 meV in the second, and that gain is counted. One that runs out of steps may have up to 50 meV left. The size correction (after Kumagai and Oba) uses a static permittivity of 17 to 25 by axis.", "The remaining notes are on the crystal's structure and ground state.", "Without spin–orbit coupling, the gap in r²SCAN+rVV10 of a compound of Pb, Bi or Po can be far wider than the real one, as it is in PbTe and Bi₂Te₃.", "With spin–orbit coupling a gap in r²SCAN+rVV10 is usually too narrow, so it needn't be nearer the real one than the gap without."], "values": {"host_band_gap_eV": 1.37, "stable_charges": [1, 0], "transition_levels": [{"charges": "+1/0", "above_valence_band_eV": 1.15, "below_conduction_band_eV": 0.22}]}, "structure": {"cell": {"a": 7.514, "b": 7.875, "c": 13.065, "beta": 125.12}, "sites": [["Ca", "4e", 0.1447, 0.0444, 0.2525], ["Ca", "4e", 0.2504, 0.6944, 0.054], ["Ca", "4e", 0.3635, 0.1993, 0.0547], ["Bi", "4e", 0.2678, 0.0653, 0.7499], ["As", "2a", 0, 0, 0], ["P", "2d", 0.5, 0, 0.5]], "relaxed_in": "r²SCAN+rVV10", "starting_structure": "a calculated one from the Alexandria database"}, "ground_state": {"method": "r²SCAN+rVV10", "program": "our DFT code", "energy_above_hull_meV_per_atom": 6, "magnetic_order": "none"}, "notes_on_the_results": {"notes": ["VASP then ran HSE06 on three of the defect's structures and on the perfect cell, with the atoms held. Those are the states that were stable in r²SCAN or might become so, and the hybrid hasn't tested any other charge. The valence-band top is the perfect cell's highest level, moved by r²SCAN's step from its k-point to the true top, and the gap of 1.4 eV is HSE06's by our DFT code. These values leave out spin–orbit coupling, which narrows the ground state's gap by 0.28 eV.", "As the Fermi level rises through the gap, the defect's charge goes from +1 to 0. (+1/0) lies 1.15 eV above the valence-band top and 0.22 eV below the conduction-band bottom. No negative state was found to be stable in the gap (though the crossing (0/−1) lies only 0.07 eV inside the conduction band).", "Counting from the valence-band top, the study from r²SCAN+rVV10's energies, in the same gap, has (+1/0) at 1.04 eV.", "At a charge of +1, it has 4 Ca at 2.26 to 2.39 Å, where Bi had 8 Ca at 3.20 to 3.77 Å (of which 5 Ca are now 5.02 to 5.84 Å away), and lies 2.0 Å off the site, and 2 Ca atoms have moved 0.7 to 0.8 Å off their sites. At a charge of 0, with one unpaired electron and 35% of the atoms' spin on two Ca and one O, it has 4 Ca at 2.24 to 2.32 Å, where Bi had 8 Ca at 3.20 to 3.77 Å (of which 5 Ca are now 4.97 to 5.43 Å away), and lies 2.1 Å off the site, and one Ca atom has moved 0.8 Å towards the defect's site.", "At a charge of +1 and 0 it has moved so far that it is really an interstitial beside a vacancy. Only the nearest neighbours are listed, so longer bonds may be left out."], "on_the_method": {"known_error": "Twenty donors' levels were 0.13 eV from measured ones on average, but the eight deeper than 0.1 eV were 0.3 off and the worst 1.2."}}, "run_times": {"this_property": ["Our DFT code, r²SCAN single point (20 atoms, 18 k-points): 19 s on 4 vCPUs (AMD EPYC).", "Our DFT code, r²SCAN single point (20 atoms, 72 k-points): 20 s on 16 vCPUs (AMD EPYC).", "Our DFT code, r²SCAN single point with band energies (20 atoms, 18 k-points, bands at 53 k-points): 23 s on 16 vCPUs (AMD EPYC).", "Our DFT code, r²SCAN single point with band energies (20 atoms, 18 k-points, bands at 5 k-points): 26 s on 4 vCPUs (AMD EPYC).", "Our DFT code, HSE06 single point (20 atoms, 24 k-points): 3.4 min on 32 vCPUs (Intel Xeon).", "Our DFT code, r²SCAN single point with band energies (20 atoms, 36 k-points, bands at 4 k-points): 7 s on 16 vCPUs (AMD EPYC).", "Our DFT code, r²SCAN DFPT Γ-point phonons, permittivity and Born charges with their ground state (20 atoms, 36 k-points, further k-points of its own for the field's response): 4.8 min on 16 vCPUs (Intel Xeon).", "pydefect, finite-size charge corrections, 13 runs: 1 to 3 s each on 4 vCPUs, summing to 32 s.", "Its runs, timed or not, include those on the perfect crystal, and the semilocal search for the defect's structures."]}}